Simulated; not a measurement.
{"formula": "La3YSn2", "space_group": "Ibam", "property": "a calculation that gave no result", "of": {"calculation": "the spins' linear response", "settings": {"transition": "Curie", "functional": "r2SCAN"}}, "method": {"name": "the spins' linear response, for the crystal as relaxed in r²SCAN", "program": "dft"}, "notes": ["The remaining notes are on the crystal's structure and ground state.", "r²SCAN can give a metal moments that are too large, or that the real one lacks, and can choose the wrong order."], "structure": {"cell": {"a": 6.727, "b": 17.713, "c": 6.753}, "sites": [["La", "4a", 0, 0, 0.25], ["La", "8j", 0.2499, 0.1801, 0], ["Y", "4b", 0.5, 0, 0.25], ["Sn", "8j", 0.2391, 0.3697, 0]], "relaxed_in": "r²SCAN", "starting_structure": "a calculated one from the Alexandria database"}, "ground_state": {"method": "r²SCAN", "program": "dft", "energy_above_hull_meV_per_atom": 26, "magnetic_order": "ferromagnetic"}, "notes_on_the_results": {"notes": ["The calculation in r²SCAN gave no ordering temperature. The response couldn't be completed, as happens where a moment dies on the finer mesh or the state is unstable, so there are no values."]}, "run_times": {"this_calculation": ["r²SCAN single point (12 atoms, 32 k-points, spin-polarised, light settings): 27 s on 4 vCPUs (AMD EPYC).", "r²SCAN single point with exchange couplings, stopped by an error (12 atoms, 243 k-points, spin-polarised): 3.4 min on 16 vCPUs (AMD EPYC).", "Together these used 57 vCPU-minutes."]}}